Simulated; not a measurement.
{"formula": "Tl2PuBr6", "space_group": "P-31m", "property": "magnetic ordering temperature, exchange couplings and magnons", "method": {"name": "r²SCAN+rVV10 fit to collinear orders' energies, with a classical Monte Carlo", "program": "The DFT code and UppASD 6.0.2", "known_error": "Our tests had too few crystals with such spins to give its error."}, "notes": ["These values belong to the calculated collinear order, which may well not be the real one, and another order would have others.", "The couplings are from the energies of collinear orders, with the relaxed crystal held. 10 runs were made, in cells of up to 36 atoms. The k-meshes have 16 to 48 points.", "The Curie–Weiss temperature is much rougher than an ordering temperature, and can have the wrong sign where couplings compete.", "With the same couplings, quantum spins S would have mean-field and Curie–Weiss temperatures (S + 1)/S times as large as these classical ones.", "The remaining notes are on the crystal's structure and ground state.", "A partly filled 5f shell has several states in r²SCAN, and a calculation can end in one that is up to 0.1 eV per atom above the lowest, with another gap and another ranking of the magnetic orders.", "r²SCAN puts the filled 5f levels of plutonium too high and the empty ones too low, so the real gap may be much wider than r²SCAN's, as it was by 1.5 to 2 eV in our tests of three dioxides.", "r²SCAN+rVV10 can choose the wrong magnetic order, or give one to a crystal that really has none."], "caution": "Some of these results are doubtful; see the notes after them.", "structure": {"cell": {"a": 7.903, "c": 6.373}, "sites": [["Tl", "2c", "1/3", "2/3", 0], ["Pu", "1a", 0, 0, 0], ["Br", "6k", 0.2842, 0, 0.2534]], "relaxed_in": "r²SCAN+rVV10", "starting_structure": "a calculated one, made by putting other elements into a structure from the Materials Project or the Crystallography Open Database and relaxing it with the learned potential PET-OMat"}, "values": {"neel_temperature_K": null}, "ground_state": {"method": "r²SCAN+rVV10", "program": "dft", "energy_above_hull_meV_per_atom": 54, "magnetic_order": "antiferromagnetic", "kind_of_order_is_decided_in_this_method": false}, "notes_on_the_results": {"notes": ["Because of the f moments of Pu, none of the figures below is given as a value.", "They are fitted to E = −Σ J e·e over pairs of unit vectors, so a positive J favours parallel spins. There are 2 couplings, out to 7.9 Å, which take in those of longer bonds. The fit misses the energies by 0.01 meV per spin, where those energies span 0.83 meV per spin. The spins are Pu 4.0 μB, by the orders' net moments. Spin–orbit coupling is left out, and the functional describes the f moments of Pu badly, so what follows may be far from the truth.", "The chief couplings in meV, each with the first atom's number of such neighbours and how their spins lie: Pu–Pu +0.08 (2 at 6.37 Å, parallel), −0.17 (6 at 7.90 Å, 67% opposed).", "All of one atom's couplings add up to: Pu +0.49 meV. In such a sum each counts as positive where it favours this order. In the model, parallel spins lie 0.68 meV per spin above this order, with the structure held.", "Cooled in UppASD, the model ends in a spiral or canted state, 0.09 meV per spin below this order. That gain is 25.6% of the cooled state's energy. In that state the Pu–Pu pairs at 7.90 Å that are parallel in this order have a mean cosine of −0.50, and the Pu–Pu pairs at 7.90 Å that are opposed in this order have a mean cosine of −0.50.", "In a classical Monte Carlo (UppASD) the cooled state orders at 1.4 K, against 2.6 K in mean field. That state isn't the collinear order that was calculated. The Curie–Weiss temperature is −3.3 K for these classical spins.", "The remaining notes are on the crystal's structure and ground state.", "The crystal lies 54 meV per atom above another structure of this formula, one from Alexandria in space group P2_1/c.", "The ground state's moments on plutonium are the spins alone, without the orbital moments that spin–orbit coupling brings. The real moments on plutonium, and their order, may be quite different, or they may vanish.", "The magnetic order is undecided, since the lowest states are too close to rank with confidence.", "The gap depends on the order: in r²SCAN+rVV10 and on the same k-points, another state, with a net moment of 4.0 μB per formula unit, has a gap that is 0.12 eV narrower."]}, "run_times": {"this_property": ["r²SCAN+rVV10 single point, 10 runs (spin-polarised): from 36 s (18 atoms, 48 k-points) to 3.4 min (36 atoms, 18 k-points) on 16 vCPUs, summing to 16 min.", "UppASD, classical Heisenberg Monte Carlo temperature scan with the model's ground state (2 spins and 8 couplings per cell, supercells of some thousands of spins): 24 s on 16 vCPUs (AMD EPYC).", "Together these used 4.5 vCPU-hours."]}}